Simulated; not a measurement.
{"material": "Au(111) on AlF₃(10−10) (rhombohedral trifluoride structure)", "family": "metal films on oxides and halides", "design": {"metal": "Au(111)", "substrate": "AlF3(10-10)"}, "interface": "Au(111) on AlF₃(10−10) (rhombohedral trifluoride structure)", "metal_structure": "fcc", "model": "A clean film on a clean face, at 0 K. It is strained to a common cell with at least six of its atoms to a layer, and never to a smaller one or a multiple of that, even where the two lattices match, so it usually meets the face at many different sites. The work of adhesion is the work to part them, or twice the metal's surface energy if that is less. The contact angle follows from it by the Young–Dupré equation.", "method": "r²SCAN+rVV10 with PAW at 450 eV, in the DFT code. The learned potential PET-MAD searched for the face's reconstruction and the film's placing, and DFT relaxed the lowest that it found, with the ceramic's lower half held and the film's outer layers rigid. There is no dipole correction. Each material's crystal and surface energy, and an insulator's band edges, were calculated once beforehand, and aren't among this design's timed runs.", "check_against_measurements": {"summary": "The work of adhesion was compared with published wetting, mostly read at second hand (Harding 1970, Ogino 1973, Li 1992, Gladkikh 2015, and others). Nearly all is of liquid drops, whose works were divided by 0.78, the median ratio of the liquids' measured tensions to the calculated surface energies. On 46 pairs, changes were 0.73 J/m² off, against 0.84 for predicting none, but changes of substrate alone were no better than predicting none, and Fe, Co and Ni on silica came out about 1 J/m² too low. So the least change is supported only for a change of metal. A single contact angle, fitted to all pairs, does better, at 0.60. Pairs that reacted in the laboratory were left out, though some are allowed here, such as Ti on MgO. The angle was not scored, and the height and the barrier are unchecked. Three pairs that were found later, on Y₂O₃ and BaTiO₃, were missed by 0.4 to 0.6 J/m², and leave those figures nearly as they are. Only 16 of the listed crystals were compared, so the rest are unchecked, as are films of Sb, Bi and compounds.", "properties": {"work of adhesion": {"bar": "missed, with an error in a change of 0.73 J/m² where at most 0.45 was allowed, and 73% of signs right where 80% were needed", "least_change_taken_as_resolved": "0.8 J/m²"}}, "failed": {"a work of adhesion's change between two substrates": "an error in a change of 0.68 J/m², against a bar of 0.45 and 0.60 for predicting no change"}}, "known_limit": "The work to part is the strained film's, while the metal's surface energy is the unstrained one. The contact angle, the cap on the work of adhesion and any interface energy therefore mix the two, and may be biased where the strain changes the film's area by over 5%, as it does in this cell. The size of that bias wasn't calculated.", "work_of_adhesion_J_per_m2": 0.2, "work_to_part_J_per_m2": 0.2, "work_to_part_before_sides_relax_J_per_m2": 0.2, "work_to_part_by_PET_MAD_J_per_m2": 0.05, "given_back_as_sides_relax_J_per_m2": {"film": 0.0, "ceramic": 0.0}, "contact_angle_degrees": 147, "metal_surface_energy_J_per_m2": 1.22, "ceramic_surface_energy_mean_of_both_faces_J_per_m2": 1.28, "first_layer_above_highest_ceramic_atom_angstrom": 2.84, "first_layer_to_nearest_ceramic_atom": {"Au–F": {"least_angstrom": 2.96, "mean_angstrom": 3.6, "film_atoms": 18, "film_atoms_near_the_least": 5, "near_means_within_angstrom": 0.35}, "Au–Al": {"least_angstrom": 4.26, "mean_angstrom": 4.72, "film_atoms": 18, "film_atoms_near_the_least": 8, "near_means_within_angstrom": 0.35}}, "in_the_top_angstrom_of_a_cell_of_the_bare_face": "2 F", "area_angstrom2": 120.0, "film_principal_strains": [-0.0426, -0.0439], "angle_as_laid_between_film_shortest_in_plane_bond_and_face_shortest_repeat_degrees": 30.0, "k_mesh": [5, 1, 1], "electron_barrier_with_HSE06_edges_eV": 3.03, "ceramic_HSE06_gap_on_its_mesh_eV": 10.71, "barrier_range_over_the_middle_atoms_eV": 0.55, "barrier_definition": "The bulk's HSE06 conduction edge, lined up on the electrostatic potential at the slab's middle atoms, less the slab's r²SCAN+rVV10 Fermi level. The range is the span of those atoms' line-ups. That span is between single sites of a thin, relaxed slab, and isn't the mean's error. In 173 test designs the innermost atoms alone moved the mean by at most about 0.25 eV.", "bulk_HSE06_and_r2SCAN_edges_seconds_on_16_CPUs": 45, "crystals": ["AlF₃ is indexed in R-3c, with a = 4.802 Å, c = 12.491 Å, as DFT relaxed it. It started from the Crystallography Open Database's entry 1000467, which PET-MAD relaxed first."], "structure_relaxed_by_PET_MAD": {"cell_angstrom": [[-1.723, 4.482, 0.0], [-23.319, -8.964, 0.0], [0.0, 0.0, 30.647]], "elements": ["F", "F", "F", "F", "F", "F", "Al", "Al", "Al", "Al", "F", "F", "F", "F", "F", "F", "F", "F", "F", "F", "F", "F", "Al", "Al", "Al", "Al", "F", "F", "F", "F", "F", "F", "F", "F", "F", "F", "F", "F", "Al", "Al", "Al", "Al", "F", "F", "F", "F", "F", "F", "F", "F", "F", "F", "F", "F", "Al", "Al", "Al", "Al", "F", "F", "F", "F", "F", "F", "F", "F", "F", "F", "F", "F", "Al", "Al", "Al", "Al", "F", "F", "F", "F", "F", "F", "F", "F", "F", "F", "F", "F", "Al", "Al", "Al", "Al", "F", "F", "F", "F", "F", "F", "Au", "Au", "Au", "Au", "Au", "Au", "Au", "Au", "Au", "Au", "Au", "Au", "Au", "Au", "Au", "Au", "Au", "Au", "Au", "Au", "Au", "Au", "Au", "Au", "Au", "Au", "Au", "Au", "Au", "Au", "Au", "Au", "Au", "Au", "Au", "Au", "Au", "Au", "Au", "Au", "Au", "Au", "Au", "Au", "Au", "Au", "Au", "Au", "Au", "Au", "Au", "Au", "Au", "Au", "Au", "Au", "Au", "Au", "Au", "Au", "Au", "Au", "Au", "Au", "Au", "Au", "Au", "Au", "Au", "Au", "Au", "Au"], "positions_angstrom": [[-9.545, -3.097, 5.5], [-21.205, -7.579, 5.5], [-5.054, 2.615, 5.503], [-16.714, -1.867, 5.503], [-7.877, 0.176, 6.797], [-19.537, -4.306, 6.797], [-4.026, -1.445, 6.904], [-15.685, -5.927, 6.904], [-11.508, 0.614, 6.903], [-23.168, -3.868, 6.903], [-1.625, 1.316, 6.797], [-13.285, -3.166, 6.797], [-11.884, -1.04, 6.922], [-23.544, -5.522, 6.922], [-5.413, -0.468, 6.921], [-17.072, -4.95, 6.921], [-6.192, 1.727, 7.905], [-17.852, -2.755, 7.905], [-10.993, -3.19, 7.902], [-22.653, -7.672, 7.902], [-3.051, -0.632, 8.058], [-14.711, -5.113, 8.058], [-0.953, 2.166, 8.077], [-12.613, -2.316, 8.077], [-6.809, -0.006, 8.078], [-18.469, -4.488, 8.078], [-10.241, 0.665, 8.059], [-21.901, -3.817, 8.059], [-7.124, -1.751, 8.369], [-18.784, -6.233, 8.369], [-2.355, 3.25, 8.37], [-14.015, -1.231, 8.37], [-1.512, 0.986, 9.309], [-13.172, -3.496, 9.309], [-8.015, 0.495, 9.309], [-19.675, -3.987, 9.309], [-11.724, -1.414, 9.477], [-23.383, -5.896, 9.477], [-7.773, -2.988, 9.477], [-19.433, -7.47, 9.477], [-1.943, -0.747, 9.477], [-13.603, -5.229, 9.477], [-5.545, -0.08, 9.477], [-17.205, -4.562, 9.477], [-4.12, 2.014, 9.749], [-15.78, -2.468, 9.749], [-9.263, -2.014, 9.749], [-20.922, -6.496, 9.749], [-10.154, 0.209, 10.595], [-21.813, -4.274, 10.595], [-3.292, -0.231, 10.593], [-14.953, -4.714, 10.595], [-7.013, -2.15, 10.938], [-18.675, -6.635, 10.942], [-4.802, 0.739, 10.832], [-16.464, -3.742, 10.834], [-10.623, -1.524, 10.833], [-22.284, -6.009, 10.832], [-2.545, 3.625, 10.944], [-14.205, -0.857, 10.942], [-11.034, -3.254, 11.048], [-22.7, -7.738, 11.047], [-6.261, 1.755, 11.041], [-17.928, -2.734, 11.051], [-5.422, -0.482, 11.994], [-17.087, -4.963, 11.993], [-11.905, -1.036, 11.991], [-23.562, -5.517, 11.993], [-4.05, 1.587, 12.262], [-15.712, -2.894, 12.263], [-23.236, -8.91, 12.301], [-11.577, -4.428, 12.297], [-7.452, 2.253, 12.291], [-19.12, -2.224, 12.3], [-9.504, -1.646, 12.268], [-21.156, -6.144, 12.252], [-8.05, 0.506, 12.439], [-19.736, -3.964, 12.479], [-1.542, 0.929, 12.485], [-13.199, -3.548, 12.474], [-2.373, 3.263, 13.493], [-14.035, -1.218, 13.488], [-7.132, -1.792, 13.479], [-18.802, -6.253, 13.492], [-10.903, -3.592, 13.597], [-22.561, -8.073, 13.6], [-8.524, -0.82, 13.394], [-20.214, -5.312, 13.402], [-2.792, 1.618, 13.413], [-14.448, -2.865, 13.408], [-6.396, 2.075, 13.595], [-18.064, -2.391, 13.604], [-3.09, 0.843, 14.819], [-14.735, -3.656, 14.809], [-9.238, -0.386, 14.797], [-21.0, -4.918, 14.78], [-4.216, 6.864, 17.574], [-2.057, 5.12, 17.528], [-6.807, 5.862, 17.546], [-4.649, 4.117, 17.605], [-9.394, 4.864, 17.566], [-7.243, 3.121, 17.524], [-11.995, 3.864, 17.611], [-9.831, 2.122, 17.565], [-14.584, 2.871, 17.547], [-12.426, 1.128, 17.551], [-17.175, 1.882, 17.612], [-15.013, 0.133, 17.567], [-19.763, 0.886, 17.569], [-17.61, -0.862, 17.58], [-22.355, -0.106, 17.624], [-20.199, -1.853, 17.558], [-24.951, -1.106, 17.559], [-22.79, -2.846, 17.547], [-3.071, 3.866, 20.193], [-2.638, 6.603, 20.189], [-5.664, 2.868, 20.185], [-5.23, 5.609, 20.191], [-8.251, 1.874, 20.19], [-7.818, 4.611, 20.183], [-10.844, 0.878, 20.192], [-10.407, 3.617, 20.196], [-13.434, -0.118, 20.19], [-13.001, 2.619, 20.192], [-16.026, -1.113, 20.198], [-15.59, 1.625, 20.196], [-18.62, -2.11, 20.198], [-18.186, 0.627, 20.198], [-21.212, -3.105, 20.194], [-20.776, -0.368, 20.197], [-23.803, -4.103, 20.184], [-23.37, -1.365, 20.191], [-3.647, 5.353, 22.779], [-1.49, 3.61, 22.779], [-6.238, 4.357, 22.779], [-4.081, 2.614, 22.779], [-8.829, 3.361, 22.779], [-6.672, 1.618, 22.779], [-11.42, 2.365, 22.779], [-9.263, 0.622, 22.779], [-14.011, 1.369, 22.779], [-11.854, -0.374, 22.779], [-16.602, 0.373, 22.779], [-14.445, -1.37, 22.779], [-19.193, -0.623, 22.779], [-17.036, -2.366, 22.779], [-21.784, -1.619, 22.779], [-19.627, -3.362, 22.779], [-24.375, -2.615, 22.779], [-22.218, -4.358, 22.779], [-4.221, 6.847, 25.146], [-2.064, 5.104, 25.146], [-6.812, 5.851, 25.146], [-4.655, 4.108, 25.146], [-9.403, 4.855, 25.146], [-7.246, 3.112, 25.146], [-11.994, 3.859, 25.146], [-9.837, 2.116, 25.146], [-14.585, 2.863, 25.146], [-12.428, 1.12, 25.146], [-17.176, 1.867, 25.146], [-15.019, 0.124, 25.146], [-19.767, 0.871, 25.146], [-17.61, -0.872, 25.146], [-22.358, -0.125, 25.146], [-20.201, -1.868, 25.146], [-24.949, -1.121, 25.146], [-22.792, -2.864, 25.146]]}, "structure_relaxed_by_DFT": {"cell_angstrom": [[-1.723, 4.482, 0.0], [-23.319, -8.964, 0.0], [0.0, 0.0, 30.647]], "elements": ["F", "F", "F", "F", "F", "F", "Al", "Al", "Al", "Al", "F", "F", "F", "F", "F", "F", "F", "F", "F", "F", "F", "F", "Al", "Al", "Al", "Al", "F", "F", "F", "F", "F", "F", "F", "F", "F", "F", "F", "F", "Al", "Al", "Al", "Al", "F", "F", "F", "F", "F", "F", "F", "F", "F", "F", "F", "F", "Al", "Al", "Al", "Al", "F", "F", "F", "F", "F", "F", "F", "F", "F", "F", "F", "F", "Al", "Al", "Al", "Al", "F", "F", "F", "F", "F", "F", "F", "F", "F", "F", "F", "F", "Al", "Al", "Al", "Al", "F", "F", "F", "F", "F", "F", "Au", "Au", "Au", "Au", "Au", "Au", "Au", "Au", "Au", "Au", "Au", "Au", "Au", "Au", "Au", "Au", "Au", "Au", "Au", "Au", "Au", "Au", "Au", "Au", "Au", "Au", "Au", "Au", "Au", "Au", "Au", "Au", "Au", "Au", "Au", "Au", "Au", "Au", "Au", "Au", "Au", "Au", "Au", "Au", "Au", "Au", "Au", "Au", "Au", "Au", "Au", "Au", "Au", "Au", "Au", "Au", "Au", "Au", "Au", "Au", "Au", "Au", "Au", "Au", "Au", "Au", "Au", "Au", "Au", "Au", "Au", "Au"], "positions_angstrom": [[-9.545, -3.097, 5.5], [-21.205, -7.579, 5.5], [-5.054, 2.615, 5.503], [-16.714, -1.867, 5.503], [-7.877, 0.176, 6.797], [-19.537, -4.306, 6.797], [-4.026, -1.445, 6.904], [-15.685, -5.927, 6.904], [-11.508, 0.614, 6.903], [-23.168, -3.868, 6.903], [-1.625, 1.316, 6.797], [-13.285, -3.166, 6.797], [-11.884, -1.04, 6.922], [-23.544, -5.522, 6.922], [-5.413, -0.468, 6.921], [-17.072, -4.95, 6.921], [-6.192, 1.727, 7.905], [-17.852, -2.755, 7.905], [-10.993, -3.19, 7.902], [-22.653, -7.672, 7.902], [-3.051, -0.632, 8.058], [-14.711, -5.113, 8.058], [-0.953, 2.166, 8.077], [-12.613, -2.316, 8.077], [-6.809, -0.006, 8.078], [-18.469, -4.488, 8.078], [-10.241, 0.665, 8.059], [-21.901, -3.817, 8.059], [-7.124, -1.751, 8.369], [-18.784, -6.233, 8.369], [-2.355, 3.25, 8.37], [-14.015, -1.231, 8.37], [-1.512, 0.986, 9.309], [-13.172, -3.496, 9.309], [-8.015, 0.495, 9.309], [-19.675, -3.987, 9.309], [-11.724, -1.414, 9.477], [-23.383, -5.896, 9.477], [-7.773, -2.988, 9.477], [-19.433, -7.47, 9.477], [-1.943, -0.747, 9.477], [-13.603, -5.229, 9.477], [-5.545, -0.08, 9.477], [-17.205, -4.562, 9.477], [-4.12, 2.014, 9.749], [-15.78, -2.468, 9.749], [-9.263, -2.014, 9.749], [-20.922, -6.496, 9.749], [-10.157, 0.205, 10.576], [-21.817, -4.276, 10.576], [-3.298, -0.234, 10.575], [-14.957, -4.715, 10.575], [-7.007, -2.169, 10.927], [-18.666, -6.65, 10.925], [-4.804, 0.742, 10.846], [-16.464, -3.741, 10.846], [-10.623, -1.527, 10.846], [-22.283, -6.01, 10.845], [-2.549, 3.638, 10.926], [-14.208, -0.841, 10.927], [-11.041, -3.253, 11.044], [-22.701, -7.737, 11.04], [-6.27, 1.743, 11.042], [-17.93, -2.739, 11.042], [-5.43, -0.489, 11.974], [-17.09, -4.973, 11.974], [-11.913, -1.031, 11.976], [-23.573, -5.516, 11.974], [-4.028, 1.58, 12.252], [-15.688, -2.904, 12.254], [-23.246, -8.911, 12.305], [-11.586, -4.427, 12.309], [-7.46, 2.251, 12.307], [-19.122, -2.232, 12.305], [-9.486, -1.63, 12.253], [-21.145, -6.115, 12.249], [-8.067, 0.512, 12.484], [-19.728, -3.972, 12.479], [-1.541, 0.938, 12.482], [-13.201, -3.542, 12.484], [-2.379, 3.251, 13.468], [-14.04, -1.231, 13.469], [-7.14, -1.764, 13.47], [-18.802, -6.251, 13.464], [-10.892, -3.582, 13.578], [-22.549, -8.063, 13.57], [-8.552, -0.818, 13.442], [-20.213, -5.302, 13.436], [-2.791, 1.602, 13.44], [-14.451, -2.88, 13.442], [-6.377, 2.09, 13.574], [-18.04, -2.398, 13.573], [-3.107, 0.743, 14.78], [-14.762, -3.737, 14.785], [-9.36, -0.379, 14.78], [-21.034, -4.872, 14.767], [-4.223, 6.865, 17.622], [-2.07, 5.122, 17.587], [-6.82, 5.864, 17.621], [-4.66, 4.116, 17.656], [-9.405, 4.872, 17.612], [-7.254, 3.127, 17.576], [-12.006, 3.874, 17.658], [-9.841, 2.132, 17.634], [-14.592, 2.878, 17.579], [-12.436, 1.136, 17.592], [-17.184, 1.887, 17.652], [-15.02, 0.14, 17.637], [-19.773, 0.89, 17.588], [-17.619, -0.855, 17.622], [-22.361, -0.106, 17.684], [-20.206, -1.848, 17.598], [-24.959, -1.104, 17.607], [-22.802, -2.848, 17.659], [-3.073, 3.858, 20.2], [-2.64, 6.594, 20.195], [-5.668, 2.86, 20.196], [-5.232, 5.602, 20.196], [-8.253, 1.866, 20.196], [-7.82, 4.602, 20.196], [-10.846, 0.872, 20.196], [-10.41, 3.611, 20.199], [-13.433, -0.126, 20.196], [-13.003, 2.611, 20.194], [-16.028, -1.119, 20.202], [-15.591, 1.619, 20.197], [-18.619, -2.118, 20.193], [-18.186, 0.622, 20.193], [-21.21, -3.111, 20.207], [-20.773, -0.374, 20.201], [-23.805, -4.112, 20.2], [-23.372, -1.371, 20.207], [-3.646, 5.351, 22.688], [-1.49, 3.608, 22.688], [-6.238, 4.355, 22.688], [-4.081, 2.612, 22.688], [-8.829, 3.359, 22.688], [-6.672, 1.616, 22.688], [-11.42, 2.363, 22.688], [-9.263, 0.62, 22.688], [-14.011, 1.367, 22.688], [-11.854, -0.376, 22.688], [-16.602, 0.371, 22.688], [-14.445, -1.372, 22.688], [-19.193, -0.625, 22.688], [-17.036, -2.368, 22.688], [-21.784, -1.621, 22.688], [-19.627, -3.364, 22.688], [-24.375, -2.617, 22.688], [-22.218, -4.36, 22.688], [-4.221, 6.845, 25.055], [-2.064, 5.102, 25.055], [-6.812, 5.849, 25.055], [-4.655, 4.106, 25.055], [-9.403, 4.853, 25.055], [-7.246, 3.11, 25.055], [-11.994, 3.857, 25.055], [-9.837, 2.114, 25.055], [-14.585, 2.861, 25.055], [-12.428, 1.118, 25.055], [-17.176, 1.865, 25.055], [-15.019, 0.122, 25.055], [-19.767, 0.869, 25.055], [-17.61, -0.874, 25.055], [-22.358, -0.127, 25.055], [-20.201, -1.87, 25.055], [-24.949, -1.123, 25.055], [-22.792, -2.866, 25.055]]}, "run_times": ["search of a film's placings with PET-MAD (168 atoms): 121 s on 16 vCPUs (AMD EPYC).", "r²SCAN+rVV10 relaxation of a slab, 5 runs (72 to 168 atoms): 74 to 321 s each on 16 vCPUs (AMD EPYC, Intel Xeon).", "r²SCAN+rVV10 levels of a slab (168 atoms): 131 s on 16 vCPUs (Intel Xeon)."]}